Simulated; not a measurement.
{"title": "On bare CaO(100), one Ca atom takes 2 Cl and then 2 NH₃", "sort": "ligand addition", "process": "A model of a step in thermal atomic layer etching. Materials and reagents are varied systematically, so this pair needn't be a known or workable etch.", "surface": "bare CaO(100). The reacting atom is one of the top Ca atoms, chosen for its low coordination. It starts with 5 O as neighbours.", "notation": "Each energy is that of its equation's right side less the left, so it's negative where energy is released. What isn't in square brackets is a gas.", "series": [{"series": "On oxides, a metal atom takes 2 Cl and then 2 NH₃", "what_changes": "the surface", "here": "bare CaO(100)"}, {"series": "On the (100) face of a rock-salt oxide, a metal atom takes 2 Cl and then 2 NH₃", "what_changes": "the compound", "here": "CaO"}, {"series": "On bare CaO(100), one Ca atom takes 2 Cl and then 2 of a neutral base", "what_changes": "the ligand", "here": "NH₃"}, {"series": "On bare CaO(100), one Ca atom takes 2 Cl and then one NH₃ after another", "what_changes": "their number", "here": 2}], "method": {"slab": "The slab was cut from the crystal, at r²SCAN+rVV10's lattice, as a stoichiometric and nonpolar one whose ending the learned potential PET-MAD chose. Both its sides were relaxed in r²SCAN+rVV10 before its lowest atoms were held. For this record DFT relaxed all but the 24 held atoms of the slab's 96 (Ca₄₈O₄₈), in a periodic cell of 12.19 by 12.19 Å at 67° (1.37 nm²) that is 27.5 Å high.", "dft": "Plane-wave PAW DFT in our DFT code, with a cutoff of 570 eV (around which the plane waves fade out), the Γ point alone, Gaussian smearing of 0.02 eV and a dipole correction. Each gas is one molecule in a box, at the same cutoff. Structures were converged on r²SCAN+rVV10's own forces, to 0.03 eV/Å unless a doubt says otherwise, by our optimiser, in which a learned potential only chooses the next point. Each energy is then a single point with a search for lower electronic states, magnetic ones included. The values in HSE06-D3(BJ), rev-vdW-DF2, RPBE and ωB97M-V are such single points on r²SCAN+rVV10's structures, and not those methods' own minima or saddles. RPBE has no dispersion term, so can put a state that dispersion binds, as it does a large adsorbed molecule, far too high.", "search": "Each changed surface was searched with the potential PET-MAD-S 1.6, learned from r²SCAN without spin, with D3(BJ) added, in 480 to 768 relaxations from random starts, short hot dynamics, ligands placed anew, hops of anions and hops of protons. Only forms in which every ligand is whole and bonded to the reacting atom, and no other metal atom has moved by over 1.6 Å, were counted. Those counts include a deeper search, from new starts and with more moves of anions, for the surface with 2 Cl and 1 NH₃ on its Ca atom and 2 H on its O atoms, the surface with 2 Cl and 2 NH₃ on its Ca atom and 2 H on its O atoms and the surface without its Ca atom and with 2 H in its place. Some of its starts had the Cl and OH where other ligands' searches had put them. The vacancy was also searched without the limit on moves, which gained 0.1 eV at most. Molecules' shapes and spins were searched with the learned potential OrbMol-v2. DFT relaxed the lowest one or few of each, and its own lowest is given. A lower form may exist.", "crystal": "The bulk crystal is CaO in the space group Fm-3m, relaxed in r²SCAN+rVV10, with a 8×8×8 mesh of k-points."}, "known_errors": ["This sort of step hasn't been checked against measurements on surfaces.", "A search with twice the effort and another seed led DFT to a form of one of the changed surfaces over 0.1 eV lower in 11 of 46 repeated cases (by up to 1.33 eV). Those repeats were made without any deeper search. On halides, slabs with 1.5 to 2.1 times the atoms changed 12 cases' energies by 0.076 eV on average (2.1% of their mean size), and by at most 0.22. VASP, on the same structures and where it found the same total moments, changed 26 cases' energies by 0.035 eV on average (1.3% of their mean size), and by at most 0.18. A finer k-mesh changed 24 cases' energies by 0.007 eV on average (0.2% of their mean size), and by at most 0.08.", "With two or more ligands on the atom, one search alone can miss a far lower form. ", "Molecules and crystals passed our check of the changes between like cases, against measured or tabulated enthalpies, which include the vibrations that these energies lack. r²SCAN+rVV10's mean errors, with their shares of the enthalpies' mean size, were 0.17 eV (5%) for 19 sublimations of halides, 0.10 eV (9%) for 13 gaseous dimers and adducts, 0.31 eV (33%) for 9 gas reactions that each exchange two to four F for Cl (half of it from InF₃ alone) and 0.33 eV (35%) for 4 reactions that form gaseous acetylacetonates. In the first two groups its values mostly lie above the enthalpies. On r²SCAN+rVV10's structures the four shares were 4, 8, 50 and 52% in HSE06-D3(BJ); 11, 10, 39 and 46% in rev-vdW-DF2; 43, 42, 41 and 53% in RPBE; 4, 5, 35 and 24% in ωB97M-V.", "Energies are electronic ones, extrapolated to no smearing, with no zero-point, thermal or entropy terms and no spin–orbit coupling. They hold for this slab and coverage, and the slab's size wasn't varied for this case.", "These are differences between minima. No barrier was calculated, nor any decomposition of the ligands, and each gas is the one written molecule, though some would condense or form larger ones."], "values": [{"quantity": "energy to take up the last ligand", "definition": "[the surface with 2 Cl and 1 NH₃ on its Ca atom and 2 H on its O atoms] + NH₃ → [the surface with 2 Cl and 2 NH₃ on its Ca atom and 2 H on its O atoms]", "eV": {"r²SCAN+rVV10": -0.47, "HSE06-D3(BJ)": -0.45, "rev-vdW-DF2": -0.45, "RPBE": -0.15, "ωB97M-V": -0.4}, "agreement": "The 4 methods with dispersion agree on the sign, and span 0.07 eV, or 15% of r²SCAN+rVV10's value. RPBE, without dispersion, has the same sign as r²SCAN+rVV10."}, {"quantity": "energy for the atom to leave with its ligands", "definition": "[the surface with 2 Cl and 2 NH₃ on its Ca atom and 2 H on its O atoms] → [the surface without its Ca atom and with 2 H in its place] + CaCl₂(NH₃)₂", "eV": {"r²SCAN+rVV10": 3.15, "HSE06-D3(BJ)": 3.52, "rev-vdW-DF2": 2.79, "RPBE": 1.45, "ωB97M-V": 3.12}, "agreement": "The 4 methods with dispersion agree on the sign, and span 0.73 eV, or 23% of r²SCAN+rVV10's value. RPBE, without dispersion, has the same sign as r²SCAN+rVV10."}, {"quantity": "energy of the whole removal from this site", "definition": "[the starting surface] + 2 HCl + 2 NH₃ → [the surface without its Ca atom and with 2 H in its place] + CaCl₂(NH₃)₂", "eV": {"r²SCAN+rVV10": -1.93, "HSE06-D3(BJ)": -1.74, "rev-vdW-DF2": -1.73, "RPBE": -1.96, "ωB97M-V": -1.85}, "agreement": "The 4 methods with dispersion agree on the sign, and span 0.20 eV, or 10% of r²SCAN+rVV10's value. RPBE, without dispersion, has the same sign as r²SCAN+rVV10."}, {"quantity": "energy of the whole removal from the bulk crystal", "definition": "[one Ca atom's share of the bulk crystal] + 2 HCl + 2 NH₃ → CaCl₂(NH₃)₂ + H₂O", "eV": {"r²SCAN+rVV10": -1.13, "HSE06-D3(BJ)": -1.01, "rev-vdW-DF2": -1.05, "RPBE": -1.58, "ωB97M-V": -1.13}, "agreement": "The 4 methods with dispersion agree on the sign, and span 0.12 eV, or 11% of r²SCAN+rVV10's value. RPBE, without dispersion, has the same sign as r²SCAN+rVV10."}], "notes": ["In the search for the surface with 2 Cl and 1 NH₃ on its Ca atom and 2 H on its O atoms, the learned potential met a form 1.05 eV below its own lowest, in which a ligand was no longer bonded to the reacting atom, and which DFT didn't calculate. That form was passed over, so the state may be metastable.", "In the search for the surface with 2 Cl and 2 NH₃ on its Ca atom and 2 H on its O atoms, the learned potential met a form 1.42 eV below its own lowest, in which a ligand was no longer bonded to the reacting atom, and which DFT didn't calculate. That form was passed over, so the state may be metastable.", "With 2 Cl and 2 NH₃, the Ca atom has moved 3.0 Å from its site, and is already partly removed."], "states": {"about": "All of these are r²SCAN+rVV10's, unless a key names another method. An atom's number is its place in the cell, and a bonded neighbour is any atom within about 1.3 times the sum of the covalent radii. A slab's gap and edges are those of the whole thin slab at its k-points, surface states and underside included, so they aren't the material's own. Where a molecule has no bound empty level, its LUMO is a state of its box. The dipole is the whole cell's, and is positive where its positive end is on top. Numbers differ from state to state. Positions are those of the reacting atom, its ligands and their bonded neighbours, or of the atoms around a vacancy, with the vacuum along +z.", "each": [{"state": "the starting surface", "formula": "Ca₄₈O₄₈", "bonded_neighbours_Å": {"Ca41": "O55 2.35, O77 2.39, O81 2.39, O76 2.39, O79 2.39"}, "bonds_that_tie_it_to_the_surface_Å": {"Ca41": [2.35, 2.39, 2.39, 2.39, 2.39]}, "bader_charges_e": {"Ca41": 1.54}, "gap_eV": {"r²SCAN+rVV10": 3.33, "HSE06-D3(BJ)": 4.01}, "band_edges_from_the_vacuum_eV": {"r²SCAN+rVV10": {"highest_filled": -4.25, "lowest_empty": -0.92}, "HSE06-D3(BJ)": {"highest_filled": -4.85, "lowest_empty": -0.83}}, "dipole_e_Å": 0.01, "positions_Å": "Ca41 8.44 5.63 13.12; O55 8.44 5.63 10.77; O76 10.78 5.16 13.09; O77 8.91 7.97 13.09; O79 7.97 3.28 13.09; O81 6.09 6.09 13.09"}, {"state": "the surface with 2 Cl and 1 NH₃ on its Ca atom and 2 H on its O atoms", "formula": "Ca₄₈NH₅O₄₈Cl₂", "other_starts_relaxed_by_dft_lie_higher_by_eV": [0.02, 0.02, 0.2], "bonded_neighbours_Å": {"Ca41": "O79 2.27, O81 2.33, O76 2.80, H104 2.40, N100 2.69, Cl99 2.82, Cl97 2.84", "H98": "O77 0.98, Ca44 2.52", "H104": "O76 0.97, Ca21 2.19, Ca41 2.40"}, "bonds_that_tie_it_to_the_surface_Å": {"Ca41": [2.27, 2.33, 2.8]}, "ligands'_bonds_to_metal_atoms_Å": ["Cl: Cl97–Ca41 2.84, Cl97–Ca44 2.87", "Cl: Cl99–Ca41 2.82, Cl99–Ca42 2.78", "NH₃: N100–Ca41 2.69, N100–Ca46 2.77"], "rise_from_its_starting_place_Å": 0.92, "bader_charges_e": {"Ca41": 1.57, "Cl97": -0.82, "Cl99": -0.84, "N100": -1.17, "sum over the ligands": -1.66}, "gap_eV": {"r²SCAN+rVV10": 3.4, "HSE06-D3(BJ)": 4.08}, "dipole_e_Å": -0.92}, {"state": "the surface with 2 Cl and 2 NH₃ on its Ca atom and 2 H on its O atoms", "formula": "Ca₄₈N₂H₈O₄₈Cl₂", "other_starts_relaxed_by_dft_lie_higher_by_eV": [0.0, 0.19], "bonded_neighbours_Å": {"Ca41": "O76 2.15, N99 2.55, N105 2.68, Cl103 2.61, Cl98 2.67", "H97": "O77 0.97", "H104": "O79 0.97"}, "bonds_that_tie_it_to_the_surface_Å": {"Ca41": [2.15]}, "ligands'_bonds_to_metal_atoms_Å": ["Cl: Cl98–Ca41 2.67, Cl98–Ca42 2.86", "NH₃: N99–Ca41 2.55", "Cl: Cl103–Ca40 2.81, Cl103–Ca41 2.61", "NH₃: N105–Ca38 2.84, N105–Ca41 2.68"], "rise_from_its_starting_place_Å": 2.25, "bader_charges_e": {"Ca41": 1.54, "Cl98": -0.84, "N99": -1.22, "Cl103": -0.84, "N105": -1.2, "sum over the ligands": -1.74}, "gap_eV": {"r²SCAN+rVV10": 3.39, "HSE06-D3(BJ)": 4.08}, "band_edges_from_the_vacuum_eV": {"r²SCAN+rVV10": {"highest_filled": -4.93, "lowest_empty": -1.54}, "HSE06-D3(BJ)": {"highest_filled": -5.57, "lowest_empty": -1.49}}, "dipole_e_Å": -0.49, "positions_Å": "Ca38 13.18 4.71 13.12; Ca40 11.38 7.58 13.20; Ca41 10.38 5.18 15.37; Ca42 10.37 2.69 13.17; O76 10.89 5.12 13.28; O77 8.90 8.07 13.13; O79 7.91 3.22 13.08; H97 8.79 7.17 13.47; Cl98 9.63 2.68 15.93; N99 7.88 5.68 15.25; H100 7.57 4.84 15.73; H101 7.19 5.84 14.47; H102 7.74 6.45 15.91; Cl103 11.02 7.63 15.98; H104 8.17 4.11 13.35; N105 12.64 3.79 15.75; H106 12.73 3.07 15.01; H107 12.21 3.30 16.53; H108 13.58 4.05 16.05"}, {"state": "NH₃", "formula": "NH₃", "bader_charges_e": {"N1": -1.05}}, {"state": "the surface without its Ca atom and with 2 H in its place", "formula": "Ca₄₇H₂O₄₈", "other_starts_relaxed_by_dft_lie_higher_by_eV": [0.13, 0.38], "bonded_neighbours_Å": {"H96": "O75 0.97", "H97": "O80 0.97", "O75": "H96 0.97, Ca38 2.39, Ca21 2.46, Ca40 2.49, Ca41 2.49", "O80": "H97 0.97, Ca44 2.39, Ca30 2.46, Ca45 2.49, Ca43 2.49", "O54": "Ca22 2.27, Ca30 2.33, Ca21 2.33, Ca20 2.35, Ca24 2.35", "O76": "Ca39 2.24, Ca20 2.30, Ca43 2.32, Ca40 2.32", "O78": "Ca42 2.24, Ca24 2.30, Ca41 2.32, Ca45 2.32"}, "gap_eV": {"r²SCAN+rVV10": 3.33, "HSE06-D3(BJ)": 4.01}, "dipole_e_Å": 0.01, "positions_Å": "O54 8.44 5.63 10.60; O75 10.83 5.14 13.19; O76 8.94 8.16 13.10; O78 7.93 3.09 13.10; O80 6.04 6.11 13.19; H96 9.90 5.32 13.38; H97 6.97 5.93 13.38"}, {"state": "CaCl₂(NH₃)₂", "formula": "CaN₂H₆Cl₂", "bonded_neighbours_Å": {"Ca1": "N4 2.48, N8 2.48, Cl3 2.52, Cl2 2.52"}, "bader_charges_e": {"Ca1": 1.59, "Cl2": -0.84, "Cl3": -0.84, "N4": -1.14, "N8": -1.14}, "homo_lumo_gap_eV": {"r²SCAN+rVV10": 5.3, "HSE06-D3(BJ)": 5.63}, "positions_Å": "Ca1 7.97 8.33 8.73; Cl2 6.06 7.32 7.43; Cl3 8.99 10.44 9.64; N4 7.31 6.80 10.57; H5 6.50 6.40 10.10; H6 6.98 7.26 11.41; H7 7.88 6.02 10.88; N8 10.14 7.96 7.58; H9 10.09 7.99 6.57; H10 10.77 7.21 7.82; H11 10.58 8.83 7.88"}, {"state": "HCl", "formula": "HCl", "bonded_neighbours_Å": {"H1": "Cl2 1.28"}, "bader_charges_e": {"H1": 0.29, "Cl2": -0.29}}, {"state": "H₂O", "formula": "H₂O", "bonded_neighbours_Å": {"H1": "O2 0.96"}, "bader_charges_e": {"H1": 0.57, "O2": -1.14}}]}, "run_times": ["r²SCAN+rVV10 relaxation in our DFT code, with the learned potential PET-MAD choosing the steps, 15 runs (96 to 108 atoms): 32 to 171 s each on 16 vCPUs (AMD EPYC, Intel Xeon).", "r²SCAN+rVV10 single point in our DFT code, with a search for lower electronic states, 15 runs (96 to 108 atoms): 50 to 119 s each on 16 vCPUs (AMD EPYC, Intel Xeon 6975P-C).", "search for low forms with the learned potential PET-MAD and D3(BJ), 18 runs (97 to 124 atoms): 563 to 3,334 s each on 16 vCPUs (AMD EPYC, Intel Xeon).", "search for low forms with the learned potential PET-MAD and D3(BJ) (96 atoms): 1,881 s on 32 vCPUs (AMD EPYC).", "rev-vdW-DF2 single point in our DFT code, with a search for lower electronic states, 5 runs (96 to 108 atoms): 40 to 52 s each on 16 vCPUs (AMD EPYC).", "RPBE single point in our DFT code, with a search for lower electronic states, 5 runs (96 to 108 atoms): 28 to 63 s each on 16 vCPUs (AMD EPYC, AMD EPYC 9755, Intel Xeon).", "HSE06-D3(BJ) single point in our DFT code, with a search for lower electronic states, 3 runs (96 to 97 atoms): 18 to 23 s each on one H200.", "ωB97M-V single point in our DFT code, with a search for lower electronic states, 2 runs (96 to 97 atoms): 26 s each on one H200.", "HSE06-D3(BJ) single point in our DFT code, with a search for lower electronic states, 2 runs (104 to 108 atoms): 15 to 17 s each on one H100.", "ωB97M-V single point in our DFT code, with a search for lower electronic states, 3 runs (97 to 108 atoms): 29 to 38 s each on one H100.", "search for a molecule's low forms with the learned potential OrbMol-v2, 4 runs (2 to 11 atoms): 8 to 26 s each on 8 vCPUs (AMD EPYC).", "r²SCAN+rVV10 relaxation of a molecule in our DFT code, with the learned potential OrbMol-v2 choosing the steps, 4 runs (2 to 11 atoms): 13 to 42 s each on 16 vCPUs (AMD EPYC).", "r²SCAN+rVV10 single point of a molecule in our DFT code, with a search for lower electronic states, 4 runs (2 to 11 atoms): 32 to 46 s each on 8 vCPUs (AMD EPYC).", "rev-vdW-DF2 single point of a molecule in our DFT code, with a search for lower electronic states, 4 runs (2 to 11 atoms): 18 to 41 s each on 8 vCPUs (AMD EPYC).", "RPBE single point of a molecule in our DFT code, with a search for lower electronic states, 4 runs (2 to 11 atoms): 9 to 25 s each on 8 vCPUs (AMD EPYC, Intel Xeon 6975P-C).", "HSE06-D3(BJ) single point of a molecule in our DFT code, with a search for lower electronic states, 3 runs (2 to 4 atoms): 17 to 23 s each on 8 vCPUs (AMD EPYC).", "ωB97M-V single point of a molecule in our DFT code, with a search for lower electronic states, 3 runs (2 to 4 atoms): 60 to 68 s each on 8 vCPUs (AMD EPYC).", "HSE06-D3(BJ) single point of a molecule in our DFT code, with a search for lower electronic states (11 atoms): 11 s on one H100.", "ωB97M-V single point of a molecule in our DFT code, with a search for lower electronic states (11 atoms): 21 s on one H100.", "r²SCAN+rVV10 single point of the bulk crystal in our DFT code, with a search for lower electronic states (2 atoms): 4 s on 16 vCPUs (AMD EPYC).", "rev-vdW-DF2 single point of the bulk crystal in our DFT code, with a search for lower electronic states (2 atoms): 3 s on 16 vCPUs (AMD EPYC).", "RPBE single point of the bulk crystal in our DFT code, with a search for lower electronic states (2 atoms): 3 s on 16 vCPUs (AMD EPYC).", "HSE06-D3(BJ) single point of the bulk crystal in our DFT code, with a search for lower electronic states (2 atoms): 15 s on one H200.", "ωB97M-V single point of the bulk crystal in our DFT code, with a search for lower electronic states (2 atoms): 13 s on one H200."]}